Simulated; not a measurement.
{"formula": "Ti3AuN", "space_group": "Cmcm", "property": "relaxed structure and formation energy", "method": {"name": "r²SCAN", "program": "our DFT code", "known_error": "On compounds other than oxides and halides in our tests, it missed measured formation enthalpies by 0.06 eV per atom and volumes by 1.6% on average. Its competing phases and elements may have used any of our builds. Put on one zero, their energies agreed within 0.13 meV per atom in nine of ten, but about one magnetic run in fifty ended in another state."}, "notes": ["A learned potential took the relaxation's first steps, and DFT finished it. No distortion of lower symmetry was looked for, except any that an order of spins or orbitals brings, so the crystal may be unstable against one.", "The values with spin–orbit coupling rest on a further run, with no atom moved. All the others leave it out. In our tests on six compounds, our DFT code and VASP differed by 0.01 eV per atom on average in the coupling's effect on the formation energy.", "The hull is built from a list of measured and predicted phases of these elements, in the same method. Most of those were relaxed by a learned potential and then loosely by DFT, which in a few left the potential's cell as it was.", "In our tests the cohesive energies of 22 transition metals missed by 0.4 eV per atom on average, and a compound carries its elements' errors in proportion.", "The states at the Fermi level are averaged over about 0.1 eV.", "A label such as Ti1 counts that element's sites, in the structure's order.", "The formation energy is relative to ω-Ti (lower in r²SCAN than its usual form), fcc Au and N₂ molecules."], "values": {"formation_energy_eV_per_atom": -1.099, "energy_above_hull_meV_per_atom": 39, "cohesive_energy_eV_per_atom": 5.55, "band_gap_eV": 0.0, "states_at_fermi_level_per_eV_per_atom": 0.7, "unenhanced_sommerfeld_coefficient_mJ_per_K2_per_mol_of_atoms": 1.65, "density_g_per_cm3": 8.35, "volume_Å3_per_atom": 14.11, "magnetic_order": "none", "formation_energy_with_spin_orbit_eV_per_atom": -1.122, "band_gap_with_spin_orbit_eV": 0.0, "states_at_fermi_level_with_spin_orbit_per_eV_per_atom": 0.7, "dimensions_of_bonding": 3, "is_polar": false, "nearest_neighbours_Å": {"Ti–N": 2.07, "Ti–Au": 2.72}, "neighbours": {"Ti1": "2 N at 2.13 Å (158° apart), 3 Au (2 at 2.77 and 1 at 3.17 Å) and 10 Ti (4 at 2.89, 4 at 3.05 and 2 at 3.08 Å)", "Ti2": "2 N at 2.07 Å (96° apart), 3 Au (2 at 2.72 and 1 at 2.82 Å) and 10 Ti at 2.76 to 3.44 Å", "Au": "9 Ti (8 at 2.72 to 2.82 and 1 at 3.17 Å) and 2 Au at 3.08 Å", "N": "6 Ti (4 at 2.07 and 2 at 2.13 Å) [NTi₆ octahedron, angles 84 to 96°]"}, "lowest_mixture_of_other_formulas": [{"formula": "Ti2AuN", "space_group": "Cmcm", "share_of_atoms": 0.533, "formation_energy_eV_per_atom": -1.259, "structure_is_from": "Alexandria"}, {"formula": "Ti3Au", "space_group": "Pm-3n", "share_of_atoms": 0.267, "formation_energy_eV_per_atom": -0.387, "structure_is_from": "the Materials Project"}, {"formula": "Ti2N", "space_group": "P4_2/mnm", "share_of_atoms": 0.2, "formation_energy_eV_per_atom": -1.458, "structure_is_from": "the Materials Project"}], "energy_above_that_mixture_meV_per_atom": -33}, "structure": {"cell": {"a": 3.084, "b": 10.938, "c": 8.362}, "sites": [["Ti", "4c", 0, 0.0377, 0.25], ["Ti", "8f", 0, 0.3785, 0.0444], ["Au", "4c", 0, 0.7476, 0.25], ["N", "4a", 0, 0, 0]], "relaxed_in": "r²SCAN", "before_relaxation": {"source": "a calculated one from the Alexandria database", "space_group": "Cmcm", "cell": {"a": 3.093, "b": 11.056, "c": 8.41}, "sites": [["Ti", "4c", 0, 0.0367, 0.25], ["Ti", "8f", 0, 0.3797, 0.0441], ["Au", "4c", 0, 0.747, 0.25], ["N", "4a", 0, 0, 0]]}}, "notes_on_the_results": {"notes": ["The crystal lies 39 meV per atom above another structure of this formula, one from Alexandria in space group Pm-3m. That structure has a formation energy of −1.138 eV per atom and 14.0 Å³ per atom, and is listed with 5 atoms in its primitive cell. On its own mesh of k-points, that structure's gap is zero in r²SCAN (a full calculation may find another magnetic order, and a gap that differs by about 1 eV).", "No lower state came from starting with parallel or opposed spins."]}, "run_times": {"relaxation_and_ground_state": ["The learned potential PET-MAD, first guess at the structure, which DFT may not use (10 atoms): 18 s on 4 vCPUs (Intel Xeon).", "Our DFT code, r²SCAN single point, 9 runs (10 atoms): from 10 s (288 k-points, light settings) to 37 s (288 k-points, spin-polarised, light settings) on 4 vCPUs, summing to 3.4 min.", "Our DFT code, r²SCAN single point, 3 runs (spin-polarised, light settings): from 18 s to 35 s (both of those: 20 atoms, 144 k-points) on 16 vCPUs, summing to 77 s.", "Our DFT code, r²SCAN relaxation, 2 runs (10 atoms): 12 s (288 k-points, 6 steps) and 13 s (648 k-points, 4 steps) on 16 vCPUs (AMD EPYC).", "Our DFT code, r²SCAN single point with band energies (10 atoms, 432 k-points, bands at 286 k-points): 8 s on 16 vCPUs (AMD EPYC).", "Our DFT code, r²SCAN single point with density of states (10 atoms, 144 k-points, 1,152-point k-mesh for the density of states): 10 s on 16 vCPUs (AMD EPYC).", "Our DFT code, r²SCAN+SOC single point with density of states (10 atoms, 144 k-points, 1,152-point k-mesh for the density of states): 20 s on 16 vCPUs (AMD EPYC).", "Together these used 52 vCPU-minutes."]}}